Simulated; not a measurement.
{"formula": "Cs3AuGe4", "space_group": "Pmmn", "property": "elastic stiffness", "method": {"name": "r²SCAN, from the stresses under strains of about 1% with the atoms relaxed, at 0 K", "program": "dft", "known_error": "In our tests of r²SCAN on semiconductors and insulators without moments, the bulk modulus was typically 6% from the measured one (167 crystals), and the shear modulus 4%, mostly too high (57)."}, "notes": ["The constants are the independent ones, in Voigt's notation, with x along a and y in the plane of a and b.", "The first three moduli are a polycrystal's, as Hill's means of Reuss's and Voigt's bounds, and they give the sound speeds and the Debye temperature. The hydrostatic bulk modulus is a single crystal's, in the limit of zero pressure. The minimum conductivity is Cahill's estimate of what vibrations alone would carry in the same solid fully disordered, at high temperature, and isn't the crystal's.", "An elastically stable crystal can still have unstable vibrations.", "The values leave out spin–orbit coupling.", "The remaining notes are on the crystal's structure and ground state.", "In an intermetallic compound, boride, carbide or silicide of a transition metal, the gap in r²SCAN can be too wide as well as too narrow.", "With spin–orbit coupling a gap in r²SCAN is usually too narrow, so it needn't be nearer the real one than the gap without."], "values": {"bulk_modulus_GPa": 18.4, "shear_modulus_GPa": 9.3, "young_modulus_GPa": 23.9, "poisson_ratio": 0.28, "elastically_stable": true, "elastic_constants_GPa": {"C11": 30.3, "C12": 9.3, "C13": 9.4, "C22": 24.6, "C23": 8.3, "C33": 70.4, "C44": 6.1, "C55": 7.3, "C66": 6.5}, "density_g_per_cm3": 4.99, "hydrostatic_bulk_modulus_GPa": 17.0, "bulk_modulus_bounds_GPa": [17.0, 19.9], "shear_modulus_bounds_GPa": [8.1, 10.5], "universal_anisotropy_index": 1.7, "bulk_over_shear_modulus": 1.98, "young_moduli_along_x_y_z_GPa": [26.2, 21.3, 66.1], "linear_compressibilities_along_x_y_z_per_TPa": [21.4, 29.9, 7.82], "longitudinal_sound_speed_km_per_s": 2.49, "transverse_sound_speed_km_per_s": 1.37, "mean_sound_speed_km_per_s": 1.52, "debye_temperature_K": 136, "minimum_lattice_thermal_conductivity_W_per_m_K": 0.26}, "structure": {"origin_choice": 2, "cell": {"a": 7.268, "b": 13.158, "c": 6.162}, "sites": [["Cs", "2a", 0.25, 0.25, 0.0675], ["Cs", "4e", 0.25, 0.0159, 0.6572], ["Au", "2b", 0.25, 0.75, 0.8027], ["Ge", "4e", 0.25, 0.6461, 0.1658], ["Ge", "4f", 0.5636, 0.25, 0.564]], "relaxed_in": "r²SCAN", "starting_structure": "a measured one from the Crystallography Open Database"}, "ground_state": {"method": "r²SCAN", "program": "dft", "energy_above_hull_meV_per_atom": 0, "magnetic_order": "none"}, "run_times": {"this_property": ["r²SCAN relaxation in a fixed cell for the elastic constants, 7 runs (16 atoms, 36 k-points): from 10 s (1 step) to 33 s (5 steps) on 16 vCPUs (AMD EPYC), summing to 2.5 min."]}}